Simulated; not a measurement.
{"formula": "Zr2NiC", "space_group": "Cmcm", "property": "relaxed structure and formation energy", "method": {"name": "r²SCAN", "program": "dft", "known_error": "On alloys and other crystals with few anions or none in our tests, it missed measured formation enthalpies by 0.05 eV per atom and volumes by 1.5% on average. Its competing phases and elements may have used any of our builds. Put on one zero, their energies agreed within 0.13 meV per atom in nine of ten, but about one magnetic run in fifty ended in another state."}, "notes": ["A learned potential took the relaxation's first steps, and DFT finished it. No distortion of lower symmetry was looked for, except any that an order of spins or orbitals brings, so the crystal may be unstable against one.", "The hull is built from a list of measured and predicted phases of these elements, in the same method. Most of those were relaxed by a learned potential and then loosely by DFT, which in a few left the potential's cell as it was.", "In our tests the cohesive energies of 22 transition metals missed by 0.4 eV per atom on average, and a compound carries its elements' errors in proportion.", "The states at the Fermi level are averaged over about 0.1 eV.", "A label such as Zr1 counts that element's sites, in the structure's order.", "Our list of phases has no other structure of this formula, so none was compared."], "values": {"formation_energy_eV_per_atom": -0.703, "energy_above_hull_meV_per_atom": 37, "cohesive_energy_eV_per_atom": 6.62, "band_gap_eV": 0.0, "states_at_fermi_level_per_eV_per_atom": 0.44, "unenhanced_sommerfeld_coefficient_mJ_per_K2_per_mol_of_atoms": 1.05, "density_g_per_cm3": 7.03, "volume_Å3_per_atom": 14.94, "magnetic_order": "none", "dimensions_of_bonding": 3, "is_polar": false, "nearest_neighbours_Å": {"Zr–C": 2.27, "Ni–Ni": 2.41}, "neighbours": {"Zr1": "1 C at 2.27 Å, 6 Ni (4 at 2.55 and 2 at 3.03 Å) and 8 Zr (4 at 3.36, 2 at 3.39 and 2 at 3.44 Å)", "Zr2": "5 C (1 at 2.28 and 4 at 2.42 Å), 1 Ni at 3.17 Å and 12 Zr at 3.27 to 3.44 Å", "Ni": "2 Ni at 2.41 Å and 7 Zr (4 at 2.55, 2 at 3.03 and 1 at 3.17 Å)", "C": "6 Zr (1 at 2.27, 1 at 2.28 and 4 at 2.42 Å) [CZr₆ octahedron]"}, "lowest_mixture_of_other_formulas": [{"formula": "Zr6C5", "space_group": "C2/m", "share_of_atoms": 0.55, "formation_energy_eV_per_atom": -0.975, "structure_is_from": "Alexandria"}, {"formula": "ZrNi", "space_group": "Cmcm", "share_of_atoms": 0.35, "formation_energy_eV_per_atom": -0.456, "structure_is_from": "the Materials Project"}, {"formula": "ZrNi3", "space_group": "P6_3/mmc", "share_of_atoms": 0.1, "formation_energy_eV_per_atom": -0.441, "structure_is_from": "the Materials Project"}], "energy_above_that_mixture_meV_per_atom": 37}, "structure": {"cell": {"a": 3.389, "b": 20.487, "c": 3.443}, "sites": [["Zr", "4c", 0, 0.0818, 0.25], ["Zr", "4c", 0, 0.3039, 0.25], ["Ni", "4c", 0, 0.4589, 0.25], ["C", "4c", 0, 0.1925, 0.25]], "relaxed_in": "r²SCAN", "before_relaxation": {"source": "a calculated one from the Alexandria database", "space_group": "Cmcm", "cell": {"a": 3.394, "b": 20.661, "c": 3.461}, "sites": [["Zr", "4c", 0, 0.0834, 0.25], ["Zr", "4c", 0, 0.3037, 0.25], ["Ni", "4c", 0, 0.459, 0.25], ["C", "4c", 0, 0.1928, 0.25]]}}, "notes_on_the_results": {"notes": ["Through its 1 C, Zr1 shares corners with 5 Zr (Zr–C–Zr 92 to 180°). Through its 5 C, Zr2 shares edges with 8 Zr, and corners with 9 Zr (Zr–C–Zr 92 to 180°). That count leaves out Ni.", "The formation energy is relative to ω-Zr (lower in r²SCAN than its usual form), ferromagnetic fcc Ni and graphite.", "No lower state came from starting with parallel or opposed spins."]}, "run_times": {"relaxation_and_ground_state": ["The learned potential PET-OMat, first guess at the structure, which DFT may not use (8 atoms): 11 s on 4 vCPUs (AMD EPYC).", "r²SCAN single point, 7 runs (8 atoms): from 6 s (100 k-points, spin-polarised) to 24 s (384 k-points, spin-polarised, light settings) on 4 vCPUs (AMD EPYC), summing to 1.9 min.", "r²SCAN single point, 4 runs (16 atoms, 192 k-points, spin-polarised, light settings): 12 to 27 s each on 16 vCPUs (AMD EPYC), summing to 76 s.", "r²SCAN relaxation, 2 runs (8 atoms): 11 s (432 k-points, 6 steps) and 12 s (720 k-points, 4 steps) on 16 vCPUs (AMD EPYC).", "r²SCAN single point with band energies (8 atoms, 480 k-points, bands at 333 k-points): 8 s on 16 vCPUs (AMD EPYC).", "Together these used 37 vCPU-minutes."]}}